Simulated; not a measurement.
{"formula": "Eu2BiS4", "space_group": "Pnma", "property": "Bader charges", "method": {"name": "r²SCAN, with Bader's analysis of the density", "program": "our DFT code", "known_error": "In our tests on over 100 crystals, our DFT code's and VASP's mean charges of an element differed by 0.01 e in the median, and by about 0.3 e at most, in perchlorates, where our DFT code's match a calculation with all the electrons."}, "notes": ["Sites are numbered by element in the order of the structure's list, and are given only where an element's atoms differ by 0.05 e or more.", "A Bader charge is not an oxidation state: in a salt it's usually smaller, and in an alloy it also counts how the atoms share the space.", "Our own script averages the atoms' charges, and gives any maximum of the density on a bond between two like atoms of a non-metal or metalloid to those atoms.", "Electrons between the atoms, as in an electride, count as an atom's unless the density has a maximum there.", "The values leave out spin–orbit coupling.", "The remaining notes are on the crystal's structure and ground state.", "r²SCAN can make the volume of a compound of divalent Eu 5% too small.", "r²SCAN can choose the wrong magnetic order in a metal."], "caution": "The crystal's structure or ground state is in some doubt; see the notes after the results.", "values": {"mean_charges_e": {"Eu": 1.69, "Bi": 1.36, "S": -1.19}, "charges_of_unlike_sites_e": {"S1": -1.04, "S2": -1.31, "S3": -1.2, "S4": -1.19}, "mean_basin_volumes_Å3": {"Eu": 18.8, "Bi": 21.9, "S": 27.9}}, "structure": {"cell": {"a": 11.64, "b": 4.043, "c": 14.549}, "sites": [["Eu", "4c", 0.1105, 0.25, 0.0983], ["Eu", "4c", 0.2704, 0.25, 0.3474], ["Bi", "4c", 0.0628, 0.25, 0.6073], ["S", "4c", 0.0197, 0.25, 0.2911], ["S", "4c", 0.06, 0.25, 0.9064], ["S", "4c", 0.2588, 0.25, 0.6997], ["S", "4c", 0.3268, 0.25, 0.9829]], "relaxed_in": "r²SCAN", "starting_structure": "a calculated one from the Materials Project"}, "ground_state": {"method": "r²SCAN", "program": "our DFT code", "energy_above_hull_meV_per_atom": 0, "magnetic_order": "ferromagnetic"}, "notes_on_the_results": {"notes": ["The remaining notes are on the crystal's structure and ground state.", "The ground state's Fermi level lies about 0.2 eV below a gap of about 1.2 eV, with 4 holes between them for every 28 atoms. r²SCAN puts europium's filled 4f states too high, which often closes a gap, and then makes its magnetic order unreliable. In that functional the crystal's electrons nearly fill whole bands, so the real one may well be a semiconductor."]}, "run_times": {"this_property": ["Our DFT code, r²SCAN single point with Bader charges (28 atoms, 144 k-points, spin-polarised): 6.0 min on 16 vCPUs (AMD EPYC)."]}}